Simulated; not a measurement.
{"formula": "BaAgAuZn2", "space_group": "Imm2", "property": "Mössbauer parameters", "of": {"nucleus": "197Au"}, "method": {"name": "r²SCAN", "program": "dft", "known_error": "Those of linear gold(I) were 11 to 38% too small, and those of square-planar gold(III) up to 1.9 mm/s off, most of all where the measured one is near zero."}, "notes": ["Spin–orbit coupling is left out, which can move the gradients at and beside Au. In our tests it moved some heavy elements' by next to nothing, and Bi's in Bi₂Se₃ by over half.", "The line was fitted to shifts from −1.47 to +2.45 mm/s, so one outside that range may be further off."], "values": {"sites": {"Au": {"isomer_shift_mm_per_s": null, "quadrupole_splitting_mm_per_s": -1.71, "Vzz_1e21_V_per_m2": -16.1, "asymmetry": 0.05, "Vzz_axis": "along c (towards a neighbouring Zn)"}}}, "structure": {"cell": {"a": 4.479, "b": 4.623, "c": 11.095}, "sites": [["Ba", "2a", 0, 0, 0], ["Ag", "2b", 0, 0.5, 0.2477], ["Au", "2a", 0, 0, 0.3913], ["Zn", "2a", 0, 0, 0.6283], ["Zn", "2b", 0, 0.5, 0.7499]], "relaxed_in": "r²SCAN", "starting_structure": "a calculated one from the Alexandria database"}, "ground_state": {"method": "r²SCAN", "program": "dft", "energy_above_hull_meV_per_atom": 64, "magnetic_order": "none"}, "notes_on_the_results": {"notes": ["The parameters are for atoms at rest. Velocities are for the γ ray of 77.3 keV. The splitting has the sign of eQVzz, for the ground level's tabulated quadrupole moment Q of +547 mb (Stone, IAEA, INDC(NDS)-0833, 2021).", "At Au the isomer shift comes out as +5.19 mm/s.", "By Löwdin's projections in the DFT code, Au's d orbitals hold 9.76 electrons, and dxy + dx²−y² − (dxz + dyz)/2 − dz² is −0.01, with z along the axis of Vzz. These counts move charge from anions to cations, so they compare only between sites with like neighbours, and to about 0.03 electron. A positive imbalance makes Vzz more positive, but uneven p orbitals, which aren't counted, often outweigh it.", "The isomer shift is against a source in Pt, from the density at the nucleus by a straight line that is fitted to the measured shifts of 12 sites. It misses those by nearly a fifth of their range, so the shift isn't given as a value."]}, "run_times": {"this_property": ["r²SCAN single point with electric field gradients (5 atoms, 3,600 k-points): 1.9 min on 4 vCPUs (Intel Xeon).", "r²SCAN single point with electric field gradients on a coarser k-mesh as a check (5 atoms, 1,600 k-points): 30 s on 4 vCPUs (Intel Xeon).", "r²SCAN single point (5 atoms, 864 k-points): 52 s on 4 vCPUs (AMD EPYC).", "Together these used 13 vCPU-minutes."]}}